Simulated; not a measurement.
{"formula": "Ti3NSe", "space_group": "Cmcm", "property": "plasma frequency and Fermi velocity", "method": {"name": "r²SCAN", "program": "The DFT code and BoltzTraP2 26.3.1", "known_error": "In our tests on 28 metals, its plasma frequencies missed the measured ones by 13% in the median and were mostly too high, most of all in the magnets Fe and FeSn, at 1.7 and 2.6 times the measured."}, "notes": ["BoltzTraP2 interpolated the bands from 1712 irreducible k-points. The sums over the Fermi surface are at 300 K, without spin–orbit coupling. The plasma frequency is Drude's, unscreened. All electrons are taken to have one mean free path λ, which isn't calculated. Correlations that make electrons heavier are left out."], "structure": {"cell": {"a": 3.248, "b": 10.576, "c": 7.805}, "sites": [["Ti", "4c", 0, 0.0509, 0.25], ["Ti", "8f", 0, 0.3739, 0.056], ["N", "4a", 0, 0, 0], ["Se", "4c", 0, 0.7397, 0.25]], "relaxed_in": "r²SCAN", "starting_structure": "a calculated one from the Alexandria database"}, "values": {"plasma_frequency_eV": 3.28, "rms_fermi_velocity_1e5_m_per_s": 2.76, "resistivity_times_mean_free_path_1e-16_ohm_m2": 14.4, "lowest_plasma_frequency_eV": 2.71, "highest_plasma_frequency_eV": 3.82, "resistivity_times_mean_free_path_along_best_axis_1e-16_ohm_m2": 11.4, "resistivity_times_mean_free_path_along_worst_axis_1e-16_ohm_m2": 20.2}, "ground_state": {"method": "r²SCAN", "program": "dft", "energy_above_hull_meV_per_atom": 45, "magnetic_order": "none"}, "notes_on_the_results": {"notes": ["The plasma frequency is 3.82 eV along c, 3.21 along a and 2.71 along b, with a root mean square of 3.28. On their own k-mesh, these sums have 0.73 states per eV and atom at the Fermi level.", "The resistivity times λ is 11.4 × 10⁻¹⁶ Ω m² along c, 14.2 along a and 20.2 along b, with a harmonic mean of 14.4."]}, "run_times": {"this_property": ["r²SCAN single point with band energies, 7 runs (10 atoms, 400 k-points): from 8 s (bands at 114 k-points) to 29 s (bands at 1,712 k-points) on 16 vCPUs (AMD EPYC), summing to 1.9 min.", "BoltzTraP2, band interpolation and Boltzmann transport, 4 runs (10 atoms, 7 bands): from 5 s (114 irreducible k-points) to 18 s (1,712 irreducible k-points) on 4 vCPUs (AMD EPYC), summing to 34 s.", "Together these used 33 vCPU-minutes."]}}